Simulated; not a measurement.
{"formula": "K3Sc3NpS8", "space_group": "R-3m", "property": "magnetic ground state among collinear orders", "method": {"name": "r²SCAN+rVV10", "program": "dft", "known_error": "On compounds of Ce, Yb and the actinides in our tests, it told rightly whether a magnet has a net moment or is an antiferromagnet in 29 of 41, and gave moments to 30 of 43 that have no magnetic order."}, "notes": ["The moments are spins alone, and a site's is that within a sphere whose radius is about 0.4 of its atom's shortest bond.", "The values with spin–orbit coupling rest on a further run, with no atom moved and the spins started along c. All the others leave it out. A small change in an actinide's spin doesn't show that the coupling matters little.", "A partly filled 5f shell has several states in r²SCAN, and a calculation can end in one that is up to 0.1 eV per atom above the lowest, with another gap and another ranking of the magnetic orders.", "The moments on neptunium are the spins alone, without the orbital moment, which opposes the spin and is usually as large or larger. The real moments on neptunium, and their order, may be quite different, or they may vanish.", "r²SCAN puts the filled 5f levels of neptunium too high and the empty ones too low, so the real gap may be much wider than r²SCAN's.", "The nearest spins form triangles, whose three spins can't all be opposed. So a non-collinear order, which this search leaves out, may be lower."], "caution": "Some of these results are doubtful; see the notes after them.", "values": {"magnetic_order": "antiferromagnetic", "kind_of_order_is_decided_in_this_method": true, "net_moment_μB_per_formula_unit": 0.0, "site_moments_μB": {"Np": [2.9, -2.9]}, "with_spin_orbit": {"sizes_of_spin_moments_μB": {"Np": 2.75}}, "without_it_on_the_same_k_points": {"sizes_of_spin_moments_μB": {"Np": 2.9}}, "list_of_orders": [{"order": "the ground state's order (spins opposed in 2/3 of the Np–Np pairs at 7.63 Å and 1/3 at 8.56 Å)", "energy_meV_per_magnetic_atom": -2.1}, {"order": "spins opposed in 2/3 of the Np–Np pairs at 7.63 Å and 2/3 at 8.56 Å", "energy_meV_per_magnetic_atom": -2.0}, {"order": "parallel spins", "energy_meV_per_magnetic_atom": 0}, {"order": "spins opposed in none of the Np–Np pairs at 7.63 Å and all at 8.56 Å", "energy_meV_per_magnetic_atom": 0.1}]}, "structure": {"cell": {"a": 7.63, "c": 22.021}, "sites": [["K", "9d", 0.5, 0, 0.5], ["Sc", "9e", 0.5, 0, 0], ["Np", "3a", 0, 0, 0], ["S", "6c", 0, 0, 0.2694], ["S", "18h", 0.1617, 0.8383, 0.6011]], "relaxed_in": "r²SCAN+rVV10", "starting_structure": "a calculated one from the Alexandria database"}, "ground_state": {"method": "r²SCAN+rVV10", "program": "dft", "energy_above_hull_meV_per_atom": 23}, "notes_on_the_results": {"notes": ["By their coarse meshes of k-points, the list's energies can be several meV off.", "Spins are opposed in 2/3 of the Np–Np pairs at 7.63 Å and in 1/3 at 8.56 Å. The spins form alternating (101) layers, 6.3 Å apart. With its spins parallel, the net moment is 3.00 μB per formula unit, which counts the spin outside the spheres too.", "This is the lowest state found from five collinear starts. The list's distances and energies, per Np, are from rougher runs with fewer k-points, on the structure relaxed from parallel spins. With the full k-points, and relaxed only where that promised a gain, this state lies 2.1 meV per Np below parallel spins. Relaxing this order promised next to no gain, so its structure is the one to which the parallel start relaxed. The list leaves out the state without moments, which lies at +1881."]}}